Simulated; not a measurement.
{"material": "amorphous B₀.₆Ba₀.₄O₁.₃ on GaN", "family": "amorphous insulators on GaN and silicon carbide", "design": {"channel": "GaN", "host": "B", "guest": "Ba", "share": 0.4, "nitrogen": 0}, "what": "one cell of amorphous B₀.₆Ba₀.₄O₁.₃", "formula": "Ba20B30O65", "method": "Quenched from the melt with the learned potential PET-MAD, which also gave the vibrations, and relaxed with its cell in r²SCAN (our DFT code). The gap with vibrations is from one snapshot, so its difference from the gap at rest is noisy. A gap is at Γ. It passes over one filled level for every 20 anions, and up to as many empty ones that are spread over fewer than ten atoms. The optical permittivity is from r²SCAN in VASP.", "check_against_measurements": {"summary": "Barriers for holes were compared with 18 photoemission values from three groups, mostly of simple oxides on GaN. A change of insulator within one group's values was 0.63 eV off, against 1.03 eV for predicting no change, but among the metal oxides alone it was hardly better than predicting no change. Barriers for electrons failed the same check (1.6 eV off, no better than no change), and oxynitrides, the interface's own dipole and the other properties are unchecked.", "properties": {"barrier for holes": {"bar": "missed, with an error in a change of 0.63 eV, where 0.5 was allowed and predicting no change gives 1.03", "least_change_taken_as_resolved": "0.65 eV"}}, "failed": {"barrier for electrons": "an error in a change of 1.63 eV, against a bar of 0.50 and 1.60 for predicting no change"}}, "known_limit": "Against 12 measured cases on GaN and SiC, ten of this method's conduction edges were within about 0.8 eV, as often high as low. MgO's was about 3 eV too low, and that of an oxide of Al and Ti 1.5 eV too high. So a change in the barrier for electrons between insulators was no better than predicting none.", "caveats": ["By our own rule, a cell is partly crystallised if its cations' strongest Bragg peak is over half a perfect crystal's. Glassy ones have 0.15 to 0.4 of it, and some lie between.", "The hybrid's gaps of these glasses can miss those of real films by about 2 eV either way. Silica's is 9.9 eV against a measured 8.9 (Afanas'ev and Stesmans, 2000), and MgO's barriers on GaN are 2.3 eV for holes and 0.1 for electrons, against a measured 1.2 and 2.8 (Supardan and colleagues, 2019)."], "quench_ps": 13.8, "partly_crystallised": false, "density_g_cm3": 3.331, "optical_permittivity_zz": 2.435, "gap_ev": {"r2scan": 3.85, "hse06": 4.85, "dielectric_dependent_pbe0": 7.076, "dielectric_dependent_pbe0_with_vibrations": 7.008}, "cations": {"B": {"anions_around": 2.633, "median_bond_angstrom": 1.35}, "Ba": {"anions_around": 6.95, "median_bond_angstrom": 2.781}}, "largest_force_left_ev_angstrom": 0.269, "structure_from_learned_potential": {"lattice_angstrom": [[13.183, 0.0, 0.0], [0.0, 13.183, 0.0], [0.0, 0.0, 13.183]], "sites_fractional": [["Ba", 0.2463, 0.062, 0.5465], ["B", 0.7269, 0.0371, 0.5731], ["B", 0.4908, 0.6949, 0.9803], ["B", 0.0039, 0.4743, 0.4456], ["B", 0.7429, 0.2131, 0.2818], ["O", 0.7883, 0.5861, 0.1039], ["O", 0.3393, 0.3294, 0.7408], ["O", 0.6255, 0.2559, 0.7101], ["B", 0.991, 0.9647, 0.456], ["Ba", 0.5691, 0.458, 0.8633], ["O", 0.3317, 0.1639, 0.3929], ["O", 0.3814, 0.2126, 0.6081], ["B", 0.8083, 0.4442, 0.6531], ["O", 0.9476, 0.1987, 0.9403], ["O", 0.3286, 0.698, 0.154], ["O", 0.6916, 0.1728, 0.0478], ["O", 0.1155, 0.9032, 0.3068], ["O", 0.3372, 0.9548, 0.0783], ["O", 0.7627, 0.4436, 0.2138], ["B", 0.0409, 0.4608, 0.9447], ["O", 0.5418, 0.4572, 0.291], ["B", 0.1482, 0.6073, 0.9311], ["B", 0.336, 0.2974, 0.6446], ["B", 0.6741, 0.09, 0.9984], ["Ba", 0.5819, 0.7491, 0.7516], ["Ba", 0.8352, 0.3213, 0.0627], ["Ba", 0.8033, 0.1759, 0.7854], ["O", 0.9288, 0.6857, 0.2938], ["O", 0.4621, 0.6025, 0.2272], ["B", 0.6373, 0.9734, 0.9196], ["O", 0.5002, 0.5702, 0.6994], ["Ba", 0.6934, 0.7684, 0.0633], ["B", 0.0148, 0.2262, 0.8629], ["O", 0.1569, 0.2174, 0.212], ["O", 0.5762, 0.6709, 0.9339], ["O", 0.8377, 0.2145, 0.2666], ["O", 0.1837, 0.9869, 0.8964], ["Ba", 0.5227, 0.178, 0.47], ["O", 0.1138, 0.2526, 0.8838], ["Ba", 0.0724, 0.3657, 0.6898], ["O", 0.9456, 0.4053, 0.4135], ["B", 0.5507, 0.5414, 0.2378], ["O", 0.9051, 0.4709, 0.6523], ["B", 0.3424, 0.6214, 0.9182], ["B", 0.4913, 0.5387, 0.6096], ["O", 0.2412, 0.6454, 0.8976], ["O", 0.5614, 0.8459, 0.5686], ["O", 0.0829, 0.9398, 0.1224], ["O", 0.276, 0.3573, 0.5726], ["B", 0.6748, 0.3059, 0.6349], ["B", 0.5024, 0.9182, 0.5469], ["O", 0.2402, 0.322, 0.3992], ["O", 0.7809, 0.0264, 0.6507], ["O", 0.4942, 0.711, 0.0864], ["O", 0.6463, 0.3132, 0.5372], ["O", 0.9428, 0.8817, 0.4552], ["B", 0.2989, 0.2469, 0.3485], ["Ba", 0.0303, 0.2247, 0.3593], ["O", 0.0203, 0.7683, 0.6727], ["O", 0.068, 0.5395, 0.4729], ["O", 0.7737, 0.3445, 0.6642], ["O", 0.3984, 0.7127, 0.9315], ["O", 0.8091, 0.6498, 0.942], ["O", 0.0706, 0.6721, 0.9408], ["O", 0.153, 0.703, 0.1819], ["Ba", 0.101, 0.7286, 0.3995], ["Ba", 0.3597, 0.4877, 0.371], ["O", 0.0347, 0.0495, 0.4584], ["B", 0.779, 0.5667, 0.9938], ["B", 0.3937, 0.0175, 0.0351], ["B", 0.7416, 0.6134, 0.5993], ["O", 0.6383, 0.5797, 0.1936], ["O", 0.0101, 0.4642, 0.8485], ["O", 0.3254, 0.2782, 0.2499], ["Ba", 0.2125, 0.8162, 0.0141], ["O", 0.4825, 0.5116, 0.519], ["O", 0.6085, 0.8932, 0.8717], ["B", 0.2441, 0.6776, 0.2214], ["Ba", 0.4973, 0.2467, 0.109], ["B", 0.4279, 0.6713, 0.1575], ["Ba", 0.1139, 0.1287, 0.0354], ["O", 0.2591, 0.641, 0.3154], ["O", 0.6491, 0.0773, 0.8912], ["O", 0.6737, 0.0378, 0.4938], ["Ba", 0.9966, 0.605, 0.1145], ["O", 0.2826, 0.2391, 0.0806], ["O", 0.1419, 0.2429, 0.528], ["O", 0.7688, 0.7872, 0.2709], ["O", 0.7429, 0.4763, 0.9648], ["O", 0.1521, 0.8624, 0.5718], ["O", 0.7294, 0.5162, 0.6451], ["O", 0.4506, 0.0816, 0.9925], ["B", 0.2499, 0.2449, 0.1773], ["B", 0.0994, 0.9201, 0.2148], ["B", 0.2339, 0.0187, 0.8214], ["Ba", 0.469, 0.1776, 0.7992], ["O", 0.7428, 0.6209, 0.4967], ["O", 0.1421, 0.5072, 0.9638], ["O", 0.6702, 0.9837, 0.0234], ["O", 0.4837, 0.313, 0.9413], ["O", 0.4417, 0.9894, 0.5294], ["O", 0.9909, 0.4327, 0.0293], ["O", 0.2874, 0.0496, 0.7488], ["B", 0.7301, 0.5282, 0.1732], ["B", 0.8486, 0.7365, 0.2825], ["O", 0.6489, 0.2181, 0.2981], ["O", 0.9817, 0.2228, 0.7639], ["B", 0.0861, 0.8184, 0.6262], ["Ba", 0.7573, 0.8139, 0.4979], ["B", 0.2183, 0.3039, 0.5033], ["Ba", 0.2849, 0.3603, 0.9234], ["Ba", 0.9205, 0.6286, 0.7828], ["Ba", 0.7127, 0.4433, 0.4103], ["O", 0.7472, 0.6969, 0.6611], ["O", 0.3847, 0.5323, 0.9296]]}, "structure_after_r2scan": {"lattice_angstrom": [[11.955, -0.383, -0.053], [-0.383, 12.89, 0.159], [-0.053, 0.159, 13.311]], "sites_fractional": [["Ba", 0.2055, 0.0841, 0.5977], ["B", 0.6925, 0.9806, 0.5481], ["B", 0.4835, 0.7742, 0.9941], ["B", 0.0495, 0.4689, 0.4158], ["B", 0.7235, 0.1924, 0.298], ["O", 0.7807, 0.598, 0.0703], ["O", 0.3666, 0.3781, 0.728], ["O", 0.6468, 0.1571, 0.6571], ["B", 0.9326, 0.9434, 0.4947], ["Ba", 0.5564, 0.4837, 0.8186], ["O", 0.2947, 0.1585, 0.4094], ["O", 0.3831, 0.2218, 0.6337], ["B", 0.8008, 0.4121, 0.6681], ["O", 0.961, 0.1702, 0.8713], ["O", 0.3175, 0.7139, 0.1549], ["O", 0.7164, 0.1987, 0.0686], ["O", 0.057, 0.9508, 0.3113], ["O", 0.2855, 0.9992, 0.0644], ["O", 0.7801, 0.4627, 0.1947], ["B", 0.0464, 0.4238, 0.96], ["O", 0.552, 0.4774, 0.3038], ["B", 0.1299, 0.5934, 0.9598], ["B", 0.3574, 0.3214, 0.6448], ["B", 0.7163, 0.1172, 0.0145], ["Ba", 0.649, 0.8002, 0.7729], ["Ba", 0.8219, 0.3158, 0.9162], ["Ba", 0.8549, 0.0913, 0.7164], ["O", 0.9112, 0.6444, 0.3124], ["O", 0.453, 0.6022, 0.215], ["B", 0.7463, 0.0118, 0.9235], ["O", 0.4814, 0.6513, 0.715], ["Ba", 0.7316, 0.8079, 0.0674], ["B", 0.0584, 0.1915, 0.8167], ["O", 0.1545, 0.207, 0.2095], ["O", 0.5645, 0.8301, 0.9486], ["O", 0.8275, 0.1891, 0.3093], ["O", 0.1322, 0.9765, 0.8902], ["Ba", 0.5083, 0.159, 0.4787], ["O", 0.1538, 0.2333, 0.8618], ["Ba", 0.1077, 0.3768, 0.688], ["O", 0.9873, 0.4114, 0.3601], ["B", 0.5427, 0.5352, 0.2209], ["O", 0.9088, 0.4419, 0.6647], ["B", 0.339, 0.6454, 0.9318], ["B", 0.4793, 0.6472, 0.6209], ["O", 0.2218, 0.6461, 0.916], ["O", 0.5218, 0.8419, 0.602], ["O", 0.0192, 0.94, 0.1251], ["O", 0.3075, 0.372, 0.5558], ["B", 0.6885, 0.2516, 0.6223], ["B", 0.4566, 0.9127, 0.5817], ["O", 0.2573, 0.3354, 0.3871], ["O", 0.7406, 0.9383, 0.622], ["O", 0.5029, 0.7374, 0.0941], ["O", 0.6729, 0.2921, 0.5295], ["O", 0.8974, 0.8536, 0.4688], ["B", 0.2981, 0.2423, 0.3498], ["Ba", 0.0354, 0.1811, 0.3633], ["O", 0.0645, 0.7488, 0.7139], ["O", 0.112, 0.5294, 0.4674], ["O", 0.7628, 0.308, 0.6918], ["O", 0.3786, 0.7477, 0.9528], ["O", 0.7646, 0.6898, 0.9141], ["O", 0.0358, 0.6419, 0.9736], ["O", 0.1271, 0.7072, 0.2014], ["Ba", 0.0864, 0.753, 0.3998], ["Ba", 0.3663, 0.5277, 0.3984], ["O", 0.9666, 0.0336, 0.5214], ["B", 0.7642, 0.5965, 0.9632], ["B", 0.3775, 0.0457, 0.0404], ["B", 0.7365, 0.5784, 0.6039], ["O", 0.6078, 0.5335, 0.1351], ["O", 0.0209, 0.4375, 0.8618], ["O", 0.3442, 0.2533, 0.254], ["Ba", 0.1688, 0.8183, 0.0246], ["O", 0.4822, 0.6395, 0.5264], ["O", 0.7787, 0.9436, 0.8623], ["B", 0.2343, 0.6972, 0.2321], ["Ba", 0.5248, 0.2752, 0.112], ["B", 0.4245, 0.6835, 0.1537], ["Ba", 0.0911, 0.1382, 0.0321], ["O", 0.266, 0.6803, 0.328], ["O", 0.7056, 0.1127, 0.9047], ["O", 0.6478, 0.0041, 0.4658], ["Ba", 0.9907, 0.5249, 0.1571], ["O", 0.2934, 0.2469, 0.0816], ["O", 0.1355, 0.273, 0.521], ["O", 0.7363, 0.7366, 0.2728], ["O", 0.7566, 0.5042, 0.9175], ["O", 0.1413, 0.8663, 0.574], ["O", 0.7168, 0.4825, 0.6612], ["O", 0.4694, 0.091, 0.0143], ["B", 0.2599, 0.2354, 0.1781], ["B", 0.0385, 0.9451, 0.2183], ["B", 0.2166, 0.0076, 0.8396], ["Ba", 0.4916, 0.1646, 0.8088], ["O", 0.7407, 0.5754, 0.5028], ["O", 0.1397, 0.4916, 0.998], ["O", 0.7468, 0.0134, 0.0312], ["O", 0.5131, 0.3202, 0.9208], ["O", 0.3968, 0.9868, 0.561], ["O", 0.9943, 0.361, 0.0292], ["O", 0.2995, 0.0355, 0.7854], ["B", 0.7238, 0.5247, 0.1361], ["B", 0.823, 0.6889, 0.2923], ["O", 0.62, 0.2072, 0.295], ["O", 0.0571, 0.1769, 0.7139], ["B", 0.104, 0.8086, 0.6459], ["Ba", 0.6811, 0.7609, 0.4777], ["B", 0.2308, 0.3215, 0.4908], ["Ba", 0.3035, 0.3689, 0.9238], ["Ba", 0.921, 0.6116, 0.7913], ["Ba", 0.7458, 0.4185, 0.3872], ["O", 0.7431, 0.6684, 0.6554], ["O", 0.3999, 0.5643, 0.9294]]}, "run_times": ["r²SCAN and HSE06 on the channel's crystal in our DFT code (4 atoms): 11 s on 16 vCPUs (Intel Xeon).", "melt, quench and vibrations of the glass with PET-MAD, 6 runs (115 atoms): 2,493 to 4,988 s each on 4 vCPUs (AMD EPYC).", "r²SCAN relaxation of the glass in our DFT code, 6 runs (115 atoms): 607 to 1,363 s each on 16 vCPUs (Intel Xeon).", "levels of the glass in our DFT code, once with HSE06 and twice with dielectric-dependent PBE0, 6 runs (115 atoms): 420 to 1,497 s each on 16 vCPUs (Intel Xeon).", "melt and quench of the insulator on the channel with PET-MAD, 10 runs (292 atoms): 1,234 to 1,642 s each on 16 vCPUs (AMD EPYC).", "r²SCAN relaxation of the stack in our DFT code, 10 runs (382 atoms): 577 to 1,642 s each on 16 vCPUs (Intel Xeon)."]}